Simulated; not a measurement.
{"formula": "Hf2MnSi2", "space_group": "C2/m", "property": "Bader charges", "method": {"name": "r²SCAN, with Bader's analysis of the density", "program": "our DFT code", "known_error": "In our tests on over 100 crystals, our DFT code's and VASP's mean charges of an element differed by 0.01 e in the median, and by about 0.3 e at most, in perchlorates, where our DFT code's match a calculation with all the electrons."}, "notes": ["Sites are numbered by element in the order of the structure's list, and are given only where an element's atoms differ by 0.05 e or more.", "A Bader charge is not an oxidation state: in a salt it's usually smaller, and in an alloy it also counts how the atoms share the space.", "Our own script averages the atoms' charges, and gives any maximum of the density on a bond between two like atoms of a non-metal or metalloid to those atoms.", "Electrons between the atoms, as in an electride, count as an atom's unless the density has a maximum there.", "The values leave out spin–orbit coupling.", "The remaining notes are on the crystal's structure and ground state.", "r²SCAN can give a metal moments that are too large, or that the real one lacks, and can choose the wrong order."], "structure": {"cell": {"a": 10.23, "b": 3.796, "c": 9.472, "beta": 118.7}, "sites": [["Hf", "4i", 0.0087, 0, 0.1786], ["Hf", "4i", 0.1935, 0, 0.6066], ["Mn", "4i", 0.2798, 0, 0.1278], ["Si", "4i", 0.3681, 0, 0.9332], ["Si", "4i", 0.4828, 0, 0.617]], "relaxed_in": "r²SCAN", "starting_structure": "a calculated one from the Open Quantum Materials Database"}, "values": {"mean_charges_e": {"Hf": 1.4, "Mn": -0.06, "Si": -1.37}, "charges_of_unlike_sites_e": {"Hf1": 1.44, "Hf2": 1.37, "Si1": -1.18, "Si2": -1.56}, "mean_basin_volumes_Å3": {"Hf": 14.9, "Mn": 13.1, "Si": 18.9}}, "ground_state": {"method": "r²SCAN", "program": "our DFT code", "energy_above_hull_meV_per_atom": 42, "magnetic_order": "antiferromagnetic"}, "run_times": {"this_property": ["Our DFT code, r²SCAN single point with Bader charges (20 atoms, 270 k-points, spin-polarised): 2.1 min on 16 vCPUs (AMD EPYC)."]}}